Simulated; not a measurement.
{"formula": "Cd3ZnSe4", "space_group": "P-43m", "property": "core-level binding energy in X-ray photoemission", "of": {"line": "Zn 2p3/2"}, "method": {"name": "HSE06 without the valence electrons' spin–orbit coupling, with a core electron taken out of one atom in a supercell of 32 atoms, and the valence electrons relaxed (ΔSCF)", "program": "dft", "known_error": "In our tests without moments, this calculation in HSE06 put 15 measured lines of elements past Ti too low by 0.4 to 2.8 eV, so only differences between one element's crystals should be set against measurements."}, "notes": ["The hole leaves the supercell charged. The DFT code adds 0.34 eV for its periodic images, with the electrons' permittivity of 6.5 that it gives in r²SCAN.", "Counted from the valence band's top, an energy tells as much of that top as of the atom's charge, and a spectrum that is counted from the Fermi level would lie higher.", "The energies are the calculation's own, with no measured line to set their scale. In the supercell, the DFT code's search for a lower state of the electrons was off. Satellites, vibrations and surfaces are left out.", "The remaining notes are on the crystal's structure and ground state.", "The gap in r²SCAN+rVV10 is typically 20 to 30% too narrow, by our tests."], "values": {"binding_energy_from_the_valence_band_top_eV": 1018.16, "counted_from": "the valence band's top"}, "structure": {"cell": {"a": 5.984}, "sites": [["Cd", "3c", 0, 0.5, 0.5], ["Zn", "1a", 0, 0, 0], ["Se", "4e", 0.2376, 0.2376, 0.2376]], "relaxed_in": "r²SCAN+rVV10", "starting_structure": "a calculated one from the Materials Project"}, "ground_state": {"method": "r²SCAN+rVV10", "program": "dft", "energy_above_hull_meV_per_atom": 9, "magnetic_order": "none"}, "notes_on_the_results": {"notes": ["The same calculation in plain r²SCAN gives 1023.76 eV. Part of that difference is the core's own, and alike in all of the element's crystals."]}, "run_times": {"this_property": ["HSE06 single point (8 atoms, 32 k-points): 14 s on 16 vCPUs (AMD EPYC).", "r²SCAN DFPT permittivity and Born charges with their ground state (8 atoms, 256 k-points, further k-points of its own for the field's response): 32 s on 16 vCPUs (AMD EPYC).", "pydefect, image-charge correction: 2 s on 4 vCPUs (AMD EPYC).", "HSE06 ΔSCF core-level binding energy from a ground state and a spin-polarised core-hole run (32 atoms, 2×2×2 k-mesh): 11 min on 16 vCPUs (AMD EPYC).", "r²SCAN+rVV10 single point (8 atoms, 32 k-points): 4 s on 4 vCPUs (AMD EPYC).", "r²SCAN single point (8 atoms, 32 k-points): 6 s on 4 vCPUs (AMD EPYC).", "r²SCAN ΔSCF core-level binding energy from a ground state and a spin-polarised core-hole run (32 atoms, 2×2×2 k-mesh): 36 s on 16 vCPUs (AMD EPYC).", "Together these used 3.2 vCPU-hours."]}}